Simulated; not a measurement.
{"formula": "ScSnF5", "space_group": "Immm", "property": "refractive index and optical absorption", "method": {"name": "r²SCAN by independent particles, moved to HSE06's gap, without excitons, local fields, phonons or spin–orbit coupling", "program": "dft", "known_error": "In our tests on 54 crystals with direct gaps over 1.2 eV, it missed the refractive index measured below the gap by 3% on average, while Abbe numbers were about a quarter too high, and absorption near the edge was often only half the measured."}, "notes": ["The onsets rest on HSE06's gap, which is too narrow in such halides, and leave out excitons, which lower a real edge and so take back part of that error. In our tests on five, that gap lay from 1.5 eV under the measured edge of absorption to 0.3 above it.", "Coordinates of k are in the reciprocal axes of the conventional cell.", "The remaining notes are on the crystal's structure and ground state.", "The gap of a halide in r²SCAN is typically 25 to 35% too narrow, by our tests."], "structure": {"cell": {"a": 4.061, "b": 6.951, "c": 8.573}, "sites": [["Sc", "2a", 0, 0, 0], ["Sn", "2c", 0.5, 0.5, 0], ["F", "2b", 0, 0.5, 0.5], ["F", "4g", 0, 0.2931, 0], ["F", "4i", 0, 0, 0.232]], "relaxed_in": "r²SCAN", "starting_structure": "a calculated one from the Alexandria database"}, "values": {"refractive_index_at_long_wavelengths": 1.62, "electronic_permittivity": 2.63, "refractive_index_at_589_nm": 1.65, "refractive_index_at_589_nm_by_polarisation": {"along a": 1.64, "along b": 1.65, "along c": 1.66}, "birefringence_at_long_wavelengths": 0.014, "birefringence_at_589_nm": 0.013, "abbe_number": 30, "onset_of_direct_absorption_at_1_per_μm_eV": 5.13, "onset_above_band_gap_eV": 0.89, "onset_of_direct_absorption_at_10_per_μm_eV": 5.49, "direct_absorption_at_589_nm_per_μm": 0, "efficiency_of_an_ideal_solar_cell_0.5_μm_thick_by_direct_absorption_percent": 0.0}, "ground_state": {"method": "r²SCAN", "program": "dft", "energy_above_hull_meV_per_atom": 91, "magnetic_order": "none"}, "notes_on_the_results": {"notes": ["Every transition is moved up by 0.93 eV, which makes the least direct gap 5.12 eV, as in HSE06. The band gap in HSE06 is 4.24 eV, and without phonons nothing is absorbed between the two.", "The transition across r²SCAN's least direct gap, at the zone-boundary point k = (0, 0.5, 0.5), is allowed: its Kane energy 2|p|²/m is 1.32 eV, as a mean over polarisations (0.00 along a, 3.7 along b and 0.21 along c).", "Some polarisation reaches 1 per μm at 5.12 eV, and at 5.58 eV all of them do, a spread of 0.45 eV. By axis, it is first reached at 5.58 eV along a, 5.12 eV along b and 5.39 eV along c.", "Up to 12 eV, the mean ε₂, smoothed by 0.1 eV, has peaks of 2.9 at 6.1 eV, 3.1 at 7.2 eV and 3.3 at 9.1 eV."]}, "run_times": {"this_property": ["HSE06 single point with band energies (7 atoms, 45 k-points, bands at 4 k-points): 6 s on 16 vCPUs (AMD EPYC).", "r²SCAN single point with independent-particle optics (7 atoms, 144 k-points, 60 bands, k·p interpolation between the k-points): 32 s on 4 vCPUs (AMD EPYC).", "r²SCAN single point with independent-particle optics (7 atoms, 144 k-points, 1 k-point for the optics, 19 empty bands): 11 s on 4 vCPUs (AMD EPYC).", "Together these used 4.5 vCPU-minutes."]}}